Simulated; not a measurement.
{"formula": "Na3Zn2NiF9", "space_group": "P-3m1", "property": "effective masses", "method": {"name": "r²SCAN+U without spin–orbit coupling or phonons, as the bare bands' conductivity masses, averaged over each edge's carriers at 300 K", "program": "The DFT code and BoltzTraP2 26.3.1", "known_error": "We have no test on magnets, whose masses depend strongly on the functional and the U."}, "notes": ["A carrier's mass is the harmonic mean over directions.", "The distance to the next band is the least at one k-point, among the states within 0.1 eV of the edge.", "The masses are averaged over magnetic domains.", "The moments are held in their order, which a real crystal may have lost at 300 K. Another order, even of nearly the same energy, can halve or double a heavy mass.", "These masses can depend strongly on the U, and with the same U two codes differed by a quarter in one of our tests. Real carriers in such a crystal may hop as small polarons, which are left out.", "The remaining notes are on the crystal's structure and ground state.", "In our tests on five chlorides and bromides, the gap in r²SCAN with a U was up to 1.5 eV too narrow. We have tested no fluoride, whose gap may be several eV too narrow.", "r²SCAN+U can choose the wrong magnetic order, or give one to a crystal that really has none."], "structure": {"cell": {"a": 5.607, "c": 6.885}, "sites": [["Na", "1a", 0, 0, 0], ["Na", "2d", "1/3", "2/3", 0.3554], ["Zn", "2d", "1/3", "2/3", 0.8348], ["Ni", "1b", 0, 0, 0.5], ["F", "3e", 0.5, 0, 0], ["F", "6i", 0.1675, 0.8325, 0.6627]], "relaxed_in": "r²SCAN+U (U = 2.4 eV on Ni)", "starting_structure": "a calculated one from the Alexandria database"}, "values": {"electron_mass_mₑ": 0.51, "electron_density_of_states_mass_mₑ": 0.51, "effective_density_of_conduction_states_at_300_K_per_cm3": 9e+18, "distance_to_the_next_conduction_band_of_its_spin_eV": 0.68, "hole_mass_mₑ": 1.2, "hole_masses_by_direction_mₑ": {"in the ab plane": 1.2, "along c": 1.2}, "hole_density_of_states_mass_mₑ": 2.6, "effective_density_of_valence_states_at_300_K_per_cm3": 1.1e+20, "distance_to_the_next_valence_band_of_its_spin_eV": 0.21}, "ground_state": {"method": "r²SCAN+U", "program": "dft", "energy_above_hull_meV_per_atom": 76, "magnetic_order": "antiferromagnetic"}, "notes_on_the_results": {"notes": ["The magnetic cell is twice as large as the crystal's primitive cell. That folds the bands, so the next band can be the same one, brought from another wavevector."]}, "run_times": {"this_property": ["r²SCAN+U single point with band energies, 6 runs (30 atoms, 144 k-points, spin-polarised): from 32 s (bands at 1 k-point) to 2.0 min (bands at 320 k-points) on 16 vCPUs, summing to 7.9 min.", "BoltzTraP2, band interpolation and Boltzmann transport (30 atoms, 6 bands, 512 irreducible k-points): 6 s on 4 vCPUs (AMD EPYC).", "Together these used 2.1 vCPU-hours."]}}